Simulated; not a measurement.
{"series": "The resistivity of foreign atoms on the Si site of ZrSi", "what_changes": "the foreign element", "about": "These values are gathered from the members' own records, and the series may have further members that aren't given here. A pair of members is compared in the methods that have both. The methods disagree on it if two put it in opposite orders, each by more than any stated margin, and it's otherwise too close to tell if one is within that margin. Signs are counted likewise. A percentage is null where the mean size is within the margin. Agreement between methods doesn't show that they're right.", "quantities": [{"quantity": "the added resistivity in the dilute limit, in µΩ·cm per at.%, as a mean over directions", "methods_and_checks": ["The cold residual resistivity of a lone relaxed defect, by plane-wave PAW DFT, with no spin–orbit coupling. This method passed its lab check on elemental metals. The main method differed from the measured residual resistivities of 67 solutes and vacancies, in 12 elemental metals, by 30% on average, where our limit for passing is 35%. The 6 vacancies were off by a factor of 1.6 on average (5 too high), and the 12 solutes in cobalt by a factor of 1.6 on average (11 too low). The worst was a magnetic solute, too low by a factor of 4.9 in r²SCAN, but within a quarter in three other functionals. The main method differed from 6 less certain values, among them Ru's only two, by a factor of 2.3 on average. We found no measurement for Rh, Ir or a compound."], "members": [{"member": "C", "r²SCAN": 7.44, "PBEsol": 6.77, "RPBE": 7.2, "LAK": 7.95}, {"member": "N bound to a vacancy on the Si site", "r²SCAN": 29.6, "PBEsol": 27.8, "RPBE": 28.8, "LAK": 31.2}, {"member": "O bound to a vacancy on the Si site", "r²SCAN": 31.2, "PBEsol": 29.0, "RPBE": 30.4, "LAK": 33.4}, {"member": "Cl bound to a vacancy on the Si site", "r²SCAN": 29.7, "PBEsol": 27.4, "RPBE": 29.4, "LAK": 32.3}], "agreement": {"margin": 0.1, "all methods": {"on_each_member's_sign": {"agree": 4, "disagree": 0}, "on_each_pair's_order": {"agree": 5, "disagree": 1}}, "PBEsol against r²SCAN": {"on_each_member's_sign": {"agree": 4, "disagree": 0}, "on_each_pair's_order": {"agree": 5, "disagree": 0, "too_close_to_tell": 1}, "mean_difference": -1.74, "mean_absolute_difference_as_percent_of_the_mean_size": 7.1, "mean_absolute_difference_in_changes_between_members_as_percent_of_their_mean_size": 7.4}, "RPBE against r²SCAN": {"on_each_member's_sign": {"agree": 4, "disagree": 0}, "on_each_pair's_order": {"agree": 5, "disagree": 0, "too_close_to_tell": 1}, "mean_difference": -0.535, "mean_absolute_difference_as_percent_of_the_mean_size": 2.2, "mean_absolute_difference_in_changes_between_members_as_percent_of_their_mean_size": 3.1}, "LAK against r²SCAN": {"on_each_member's_sign": {"agree": 4, "disagree": 0}, "on_each_pair's_order": {"agree": 5, "disagree": 0, "too_close_to_tell": 1}, "mean_difference": 1.73, "mean_absolute_difference_as_percent_of_the_mean_size": 7.1, "mean_absolute_difference_in_changes_between_members_as_percent_of_their_mean_size": 9.6}}}]}